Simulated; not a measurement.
{"formula": "BaMn(CO3)2", "space_group": "R-3", "property": "relaxed structure and formation energy", "method": {"name": "r²SCAN+U (U = 1.7 eV on Mn)", "program": "dft", "known_error": "On oxides and halides with a U in our tests, it missed measured formation enthalpies by 0.03 eV per atom and volumes by 1% on average. Its competing phases and elements may have used any of our builds. Put on one zero, their energies agreed within 0.13 meV per atom in nine of ten, but about one magnetic run in fifty ended in another state."}, "notes": ["The hull is built from a list of measured and predicted phases of these elements, in the same method. Most of those were relaxed by a learned potential and then loosely by DFT, which in a few left the potential's cell as it was.", "The energies of the metals with a U, and of O₂, F₂ and Cl₂, each have a shift that is fitted to measured formation enthalpies.", "The formation energy is relative to bcc Ba, Mn's fitted energy, graphite and O₂'s fitted energy.", "Our list of phases has no other structure of this formula, so none was compared.", "Its gap is called direct or indirect in the zone of the magnetic cell, which is twice as large as the crystal's primitive cell and folds its bands.", "In our tests on oxides of divalent Mn or Ni, the gap in r²SCAN with a U was mostly too narrow, by up to 1.8 eV.", "r²SCAN+U can choose the wrong magnetic order, or give one to a crystal that really has none."], "caution": "Some of these results are doubtful; see the notes after them.", "values": {"formation_energy_eV_per_atom": -2.182, "energy_above_hull_meV_per_atom": 15, "band_gap_eV": 4.12, "gap_is_direct": true, "least_direct_gap_eV": 4.12, "density_g_per_cm3": 4.0, "volume_Å3_per_atom": 12.98, "magnetic_order": "antiferromagnetic", "kind_of_order_is_decided_in_this_method": true, "net_moment_μB_per_formula_unit": 0.0, "dimensions_of_bonding": 3, "is_polar": false, "nearest_neighbours_Å": {"C–O": 1.29, "Mn–O": 2.16, "Ba–O": 2.78}, "neighbours": {"Ba": "12 O (6 at 2.78 and 6 at 3.21 Å)", "Mn": "6 O at 2.16 Å [MnO₆ octahedron, angles 86 to 94°]", "C": "3 O at 1.29 Å", "O": "1 C at 1.29 Å, 1 Mn at 2.16 Å (C–O–Mn 136°) and 2 Ba at 2.78 and 3.21 Å"}, "shortest_distances_of_other_pairs_Å": {"Ba–C": 3.34}, "lowest_mixture_of_other_formulas": [{"formula": "BaCO3", "space_group": "Pnma", "share_of_atoms": 0.5, "formation_energy_eV_per_atom": -2.539, "structure_is_from": "the Materials Project"}, {"formula": "MnCO3", "space_group": "R-3c", "share_of_atoms": 0.5, "formation_energy_eV_per_atom": -1.855, "structure_is_from": "the Materials Project"}], "energy_above_that_mixture_meV_per_atom": 15}, "structure": {"cell": {"a": 5.103, "c": 17.265}, "sites": [["Ba", "3a", 0, 0, 0], ["Mn", "3b", 0, 0, 0.5], ["C", "6c", 0, 0, 0.2417], ["O", "18f", 0.0484, 0.4738, 0.9103]], "relaxed_in": "r²SCAN+U (U = 1.7 eV on Mn)", "before_relaxation": {"source": "a calculated one from the Open Quantum Materials Database", "space_group": "R-3", "cell": {"a": 5.123, "c": 16.423}, "sites": [["Ba", "3a", 0, 0, 0], ["Mn", "3b", 0, 0, 0.5], ["C", "6c", 0, 0, 0.2435], ["O", "18f", 0.0465, 0.4791, 0.9122]]}}, "notes_on_the_results": {"notes": ["A learned potential took the relaxation's first steps, and DFT finished it. Its relaxation looked for no distortion of lower symmetry, except any that an order of spins or orbitals brings. A separate calculation of its harmonic phonons, in the same method, gave an imaginary mode. That may mean that the crystal would distort at 0 K, but in a metal or a magnet it can also be only an error of that calculation. These values are for the structure as given.", "Through its 12 O, Ba shares edges with 6 Ba, 6 Mn and 6 C. Through its 6 O, Mn shares edges with 6 Ba, and corners with 6 C. Through its 3 O, C shares edges with 3 Ba, and corners with 3 Mn.", "Occupations of the d shells' natural orbitals, out of 1 for each spin, with U = 1.7 eV on Mn: Mn, majority 1.00 × 3, 0.99, 0.98 and minority 0.08 × 2, 0.03 × 2, 0.02."]}, "run_times": {"relaxation_and_ground_state": ["The learned potential PET-OMat, first guess at the structure, which DFT may not use (10 atoms): 9 s on 4 vCPUs (AMD EPYC).", "r²SCAN+U single point, 7 runs (spin-polarised): from 7 s (10 atoms, 108 k-points, light settings) to 17 s (10 atoms, 320 k-points) on 4 vCPUs (AMD EPYC), summing to 74 s.", "r²SCAN+U single point, 4 runs (spin-polarised): from 6 s (20 atoms, 54 k-points, light settings) to 25 s (20 atoms, 200 k-points) on 16 vCPUs (AMD EPYC), summing to 49 s.", "r²SCAN+U relaxation (10 atoms, 81 k-points, spin-polarised, 6 steps): 10 s on 16 vCPUs (AMD EPYC).", "r²SCAN+U single point with band energies, 2 runs (20 atoms, 200 k-points, spin-polarised): 20 s (bands at 14 k-points) and 38 s (bands at 138 k-points) on 16 vCPUs (AMD EPYC).", "Together these used 37 vCPU-minutes."]}}